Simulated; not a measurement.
{"formula": "Sn(SO3)2", "space_group": "P2_1/c", "property": "Seebeck coefficient against doping and temperature", "of": {"carriers": "electrons"}, "method": {"name": "Boltzmann equation at a constant relaxation time, on HSE06's bands with spin–orbit coupling, as our own script fitted them to its levels and r²SCAN's", "program": "The DFT code and BoltzTraP2 26.3.1", "known_error": "In our only tests with gaps over 1 eV in r²SCAN, on three oxides and TiCoSb, whose gaps reach 2.2 eV, it fell short of all 14 measured coefficients, typically by a third. Our checks add no k-points between the lines that a note describes, so a value can occasionally be off by several times what they show, above all where many bands cross near an edge, as in a supercell."}, "notes": ["Each mass is that of one parabolic band with as many electrons and the same conductivity or Seebeck coefficient.", "The values without an axis are for grains of all orientations side by side. In so low a symmetry the axes are the conductivity's principal ones, which are found anew at each doping and temperature.", "While one sign of carrier conducts, the coefficient depends on how the relaxation time changes with energy, and not on its length. The second set of values has scattering in proportion to the density of states, which in doped crystals missed measurements by more, nearly always falling short, and sometimes had the wrong sign.", "The highest power factor is sought among the dopings of 10¹⁷ to 10²¹ per cm³ that give the coefficient the carriers' own sign, and leave the Fermi level within 0.5 eV of the gap.", "Doping only moves the Fermi level in the static crystal's bands, which is crude at 10²¹ per cm³. Phonon drag and polarons are left out, and whether the crystal can be so doped or so heated isn't calculated.", "The remaining notes are on the crystal's structure and ground state.", "The gap in r²SCAN is typically 20 to 30% too narrow, by our tests."], "values": {"net_doping_per_cm3": [1e+18, 1e+19, 1e+20, 1e+21], "seebeck_coefficient_microvolt_per_K": {"300 K": [-537, -341, -160, -44], "600 K": [-632, -434, -242, -85], "900 K": [-685, -487, -291, -116]}, "seebeck_coefficient_with_scattering_by_density_of_states_microvolt_per_K": {"300 K": [-485, -289, -114, -29], "600 K": [-578, -381, -193, -59], "900 K": [-635, -437, -244, -86]}, "seebeck_coefficient_by_axis_microvolt_per_K": {"best conducting": {"300 K": [null, null, -163, -45], "600 K": [-636, -438, -246, -87], "900 K": [-689, -491, -295, -119]}, "second": {"300 K": [null, null, null, -46], "600 K": [null, null, null, -87], "900 K": [-689, -491, -295, -120]}, "third": {"300 K": [null, null, null, null], "600 K": [null, null, null, null], "900 K": [null, null, null, null]}}, "conductivity_over_relaxation_time_1e18_per_ohm_m_s": {"300 K": [null, null, null, 30], "600 K": [0.034, 0.34, 3.3, 30], "900 K": [0.032, 0.32, 3.2, 29]}, "conductivity_over_relaxation_time_by_axis_1e18_per_ohm_m_s": {"best conducting": {"300 K": [null, null, 5.2, 48], "600 K": [0.051, 0.51, 5.0, 47], "900 K": [0.049, 0.49, 4.9, 46]}, "second": {"300 K": [null, null, null, 37], "600 K": [null, null, null, 36], "900 K": [0.038, 0.38, 3.8, 36]}, "third": {"300 K": [null, null, null, null], "600 K": [null, null, null, null], "900 K": [null, null, null, null]}}, "fermi_level_above_the_conduction_band_bottom_eV": {"300 K": [-0.09, -0.03, 0.04, 0.23], "600 K": [-0.25, -0.13, 0.0, 0.22], "900 K": [-0.43, -0.25, -0.06, 0.21]}, "conductivity_mass_in_electron_masses": {"300 K": [null, null, null, 0.93], "600 K": [0.84, 0.84, 0.85, 0.95], "900 K": [0.88, 0.88, 0.89, 0.97]}, "seebeck_mass_in_electron_masses": {"300 K": [1.4, 1.4, 1.4, 1.5], "600 K": [1.5, 1.5, 1.5, 1.5], "900 K": [1.5, 1.5, 1.5, 1.4]}, "highest_power_factor_over_relaxation_time_1e10_W_per_m_K2_s": {"300 K": null, "600 K": 25, "900 K": 41}, "doping_at_that_power_factor_per_cm3": {"300 K": null, "600 K": 4e+20, "900 K": 6e+20}, "seebeck_coefficient_at_that_power_factor_microvolt_per_K": {"300 K": null, "600 K": -142, "900 K": -150}, "gap_of_these_bands_eV": 4.38}, "structure": {"cell": {"a": 4.734, "b": 8.421, "c": 7.083, "beta": 114}, "sites": [["Sn", "2a", 0, 0, 0], ["S", "4e", 0.3432, 0.1589, 0.7092], ["O", "4e", 0.0859, 0.0769, 0.7522], ["O", "4e", 0.2746, 0.1619, 0.2107], ["O", "4e", 0.3693, 0.6511, 0.581]], "relaxed_in": "r²SCAN", "starting_structure": "a guess, made by putting other elements into another crystal's structure, and relaxing or resizing it with learned potentials"}, "ground_state": {"method": "r²SCAN", "program": "dft", "energy_above_hull_meV_per_atom": 53, "magnetic_order": "none"}, "notes_on_the_results": {"notes": ["The bands are r²SCAN's, corrected by a fit to HSE06's own levels at 39 k-points. Near the edges the fit misses a point that is left out of it by about 2 meV, on average.", "The bands have a gap of 4.38 eV, against a gap of 3.39 eV in r²SCAN with spin–orbit coupling.", "Within 0.3 eV of their bottom, the conduction bands have minima at a point near k = (0.29, 0, −0.6) (2 valleys). Here k is in the reciprocal axes of the conventional cell. Valleys with a barrier of under 15 meV between them count as one. Where two bands cross, the interpolation can make the crossing look like a valley.", "The sums count the calculated bands' states within 1.2 eV of the band edges, with BoltzTraP2's limit on the Fermi function's argument (fd._FD_XMAX) set to 60. For the second set, our script finds the mean squared velocity at each energy in bins of 0.005 meV, on up to eight randomly shifted k-meshes.", "BoltzTraP2 interpolated the bands from 957 k-points that symmetry leaves distinct, and misses further points near the edges by about 1 meV. The crystal's lattice planes lie up to 8.4 Å apart, so each k-point near a band edge was put on a line of 12 across the zone, at right angles to those planes. As a check, the sums were repeated with lines of half as many, and with a Fourier series that is smoother from one line to the next, each time with other random shifts. That changes the given tables of Seebeck coefficients and conductivities by 5% or less, with a coefficient's size taken as at least 86 μV/K and at most 500. Any that it changes by over 5%, or doesn't give, is null, as is an axis's coefficient wherever its conductivity is. So is any mass or power factor that rests on one, or itself changes by over 10%, or whose best doping isn't settled."]}, "run_times": {"this_property": ["r²SCAN+SOC single point with band energies, 6 runs (18 atoms, 40 k-points): from 15 s (bands at 9 k-points) to 69 s (bands at 113 k-points) on 16 vCPUs (Intel Xeon), summing to 4.0 min.", "Gaussian-process model of a hybrid's correction to the bands, 3 runs: 2 s each on 4 vCPUs (AMD EPYC), summing to 6 s.", "HSE06+SOC single point with band energies, 2 runs (18 atoms, 20 k-points, light settings): 83 s (bands at 12 k-points) and 4.7 min (bands at 18 k-points) on 16 vCPUs (Intel Xeon).", "r²SCAN+SOC single point with band energies, 5 runs (18 atoms, 40 k-points): from 41 s to 2.8 min (both of those: bands at 125 k-points) on 16 vCPUs (Intel Xeon), summing to 10 min.", "BoltzTraP2, band interpolation and Boltzmann transport, 3 runs (18 atoms, 7 bands): from 13 s (701 irreducible k-points) to 15 s (957 irreducible k-points) on 4 vCPUs (AMD EPYC), summing to 42 s.", "BoltzTraP2, band interpolation and search for valleys (18 atoms, 7 bands, 339 irreducible k-points): 3 s on 4 vCPUs (AMD EPYC).", "Together these used 5.4 vCPU-hours."]}}